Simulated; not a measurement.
{"formula": "Hg4CdTeSe4", "space_group": "I-4m2", "property": "plasma frequency and Fermi velocity", "method": {"name": "r²SCAN+rVV10", "program": "The DFT code and BoltzTraP2 26.3.1", "known_error": "In our tests on 28 metals, its plasma frequencies missed the measured ones by 13% in the median and were mostly too high, most of all in the magnets Fe and FeSn, at 1.7 and 2.6 times the measured."}, "caution": "Some of these results are doubtful; see the notes after them.", "values": {"plasma_frequency_eV": null, "rms_fermi_velocity_1e5_m_per_s": null, "resistivity_times_mean_free_path_1e-16_ohm_m2": null}, "structure": {"cell": {"a": 4.401, "c": 30.958}, "sites": [["Hg", "4e", 0, 0, 0.1942], ["Hg", "4e", 0, 0, 0.4037], ["Cd", "2a", 0, 0, 0], ["Te", "2c", 0, 0.5, 0.25], ["Se", "4f", 0, 0.5, 0.0476], ["Se", "4f", 0, 0.5, 0.6452]], "relaxed_in": "r²SCAN+rVV10", "starting_structure": "a calculated one, made by putting other elements into a structure from the Materials Project or the Crystallography Open Database and relaxing it with the learned potential PET-OMat"}, "ground_state": {"method": "r²SCAN+rVV10", "program": "dft", "energy_above_hull_meV_per_atom": 23, "magnetic_order": "none"}, "notes_on_the_results": {"notes": ["BoltzTraP2 interpolated the bands from 1235 irreducible k-points. The sums over the Fermi surface are at 300 K, without spin–orbit coupling. The plasma frequency is Drude's, unscreened. All electrons are taken to have one mean free path λ, which isn't calculated. Correlations that make electrons heavier are left out. The figures below failed a check, so they are only a guide, and aren't given as values.", "The plasma frequency is 0.23 eV in the ab plane and 0.18 along c, with a root mean square of 0.22. The root-mean-square velocity is 3.44 × 10⁵ m/s.", "The resistivity times λ is 4100 × 10⁻¹⁶ Ω m² in the ab plane and 6500 along c, with a harmonic mean of 4600. A product of over 999 isn't given as a value, since it is only rough, and the k-mesh's noise can make it far too low.", "With under 0.02 states per eV and atom at the Fermi level the sums are unsure, since the k-meshes may miss or misjudge such small pockets of carriers. The valence and conduction bands overlap by next to nothing, if at all, so the number of carriers depends strongly on the temperature.", "A plasma frequency under 0.2 eV may be mostly the k-mesh's noise.", "The remaining notes are on the crystal's structure and ground state.", "The ground state's bands, in r²SCAN+rVV10, touch or overlap only slightly, and that functional can close a real gap."]}, "run_times": {"this_property": ["r²SCAN+rVV10 single point with band energies, 9 runs (10 atoms, 243 k-points): from 30 s (bands at 35 k-points) to 6.1 min (bands at 1,235 k-points) on 16 vCPUs (AMD EPYC), summing to 15 min.", "BoltzTraP2, band interpolation and Boltzmann transport, 5 runs (10 atoms, 4 bands): from 3 s (35 irreducible k-points) to 15 s (1,235 irreducible k-points) on 4 vCPUs (AMD EPYC), summing to 28 s.", "Together these used 3.9 vCPU-hours."]}}